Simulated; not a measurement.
{"series": "Knocking Cu, kicked with one shared ligand, off bare Cu(100), along the normal, after a modification (added Cl)", "what_changes": "the coverage, and with it the site", "about": "These values are gathered from the members' own records, and the series may have further members that aren't given here. A pair of members is compared in the methods that have both. The methods disagree on it if two put it in opposite orders, each by more than any stated margin, and it's otherwise too close to tell if one is within that margin. Signs are counted likewise. A percentage is null where the mean size is within the margin. Agreement between methods doesn't show that they're right.", "quantities": [{"quantity": "the least kick that takes it off, in eV", "methods_and_checks": ["Molecular dynamics in r²SCAN in VASP, on few k-points, with each threshold found to within 3%. Where surfaces are compared, each has one site, chosen for its few bonds to the host, and beside a foreign atom if any is. It needn't be the easiest site. A group's atoms all get the same velocity, and the threshold for a recoil of just one of them could be quite different. A sample was searched again in other functionals. Three thresholds in r²SCAN were checked against electron-beam damage. A threshold's largest part is the energy to free an atom, which was checked by 24 elements' cohesive energies, without zero-point or spin–orbit terms. In r²SCAN those are a mean of 0.36 eV (6%) off, and the differences between elements 0.51 eV (25%), of which 94% have the right sign. The three thresholds meet the marks that were set beforehand, but those differences miss theirs, of 20%, so a comparison between elemental solids is rough."], "members": [{"member": "1 in the cell, or 1.0 per nm²: CuCl from atom 64, with 11 bonds to Cu", "r²SCAN": 4.97}, {"member": "8 in the cell, or 7.9 per nm²: CuCl from atom 64, with 12 bonds to Cl and Cu", "note": "It probably has to squeeze past another atom.", "r²SCAN": 6.36}, {"member": "12 in the cell, or 11.8 per nm²: CuCl from atom 74, with 5 bonds to Cl and Cu", "note": "The search was stopped unfinished, for want of computing time. A kick of 5.78 eV didn't take the Cu off."}]}, {"quantity": "the frozen removal energy, in eV", "methods_and_checks": ["In VASP, on few k-points. The energy to take the kicked atoms far away with every atom frozen, theirs and the slab's, as single points on the r²SCAN structure. The slab and the free atoms are each neutral, and each the lowest that a few starting spins led to. The other methods start from r²SCAN's electronic states, and only rVV10 has long-range dispersion. Nothing relaxes, so it's more than a desorption energy. It can't be measured."], "members": [{"member": "1 in the cell, or 1.0 per nm²: CuCl from atom 64, with 11 bonds to Cu", "r²SCAN": 5.11, "r²SCAN+rVV10": 5.52, "PBEsol": 5.32, "RPBE": 3.48}, {"member": "8 in the cell, or 7.9 per nm²: CuCl from atom 64, with 12 bonds to Cl and Cu", "r²SCAN": 4.55, "r²SCAN+rVV10": 5.05, "PBEsol": 4.85, "RPBE": 2.77}, {"member": "12 in the cell, or 11.8 per nm²: CuCl from atom 74, with 5 bonds to Cl and Cu", "r²SCAN": 3.91, "r²SCAN+rVV10": 4.21, "PBEsol": 4.03, "RPBE": 2.64}], "agreement": {"margin": 0.1, "all methods": {"on_each_member's_sign": {"agree": 3, "disagree": 0}, "on_each_pair's_order": {"agree": 3, "disagree": 0}}, "r²SCAN+rVV10 against r²SCAN": {"on_each_member's_sign": {"agree": 3, "disagree": 0}, "on_each_pair's_order": {"agree": 3, "disagree": 0}, "mean_difference": 0.403, "mean_absolute_difference_as_percent_of_the_mean_size": 8.9, "mean_absolute_difference_in_changes_between_members_as_percent_of_their_mean_size": 16.7}, "PBEsol against r²SCAN": {"on_each_member's_sign": {"agree": 3, "disagree": 0}, "on_each_pair's_order": {"agree": 3, "disagree": 0}, "mean_difference": 0.21, "mean_absolute_difference_as_percent_of_the_mean_size": 4.6, "mean_absolute_difference_in_changes_between_members_as_percent_of_their_mean_size": 15.0}, "RPBE against r²SCAN": {"on_each_member's_sign": {"agree": 3, "disagree": 0}, "on_each_pair's_order": {"agree": 3, "disagree": 0}, "mean_difference": -1.56, "mean_absolute_difference_as_percent_of_the_mean_size": 34.5, "mean_absolute_difference_in_changes_between_members_as_percent_of_their_mean_size": 42.5}}}]}